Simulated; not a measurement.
{"formula": "LiBa4Ta3O12", "space_group": "P6_3mc", "property": "the electronic and static permittivities, Born charges and optical vibrations at Γ", "method": {"name": "the dielectric response, starting from the crystal as relaxed in r²SCANh", "program": "our DFT code", "run_in": "r²SCANh", "by_quantity": ["birefringence: r²SCANh, of the electrons alone, at long wavelengths; in size", "refractive index: r²SCANh, of the electrons alone, at long wavelengths"], "in_general": "Perturbation theory gives the electronic permittivity and, except in most magnets, the Born charges. Where it can't take the ground state's functional, another stands in. Harmonic vibrations give the ions' part. Against measurements, r²SCAN's electronic permittivity was typically 5% off (HSE06's 2%), at worst 31% high or 66% low, and the top frequency 3%. Across 120 crystals, r²SCAN's static permittivity was typically 4% off below 20, and 21% above. Our DFT code gives the electrons' response and force constants. A repeat uses VASP. Our own scripts take slopes where runs give only forces or Berry phases, impose symmetry and sum rules, find the modes, and apply Gonze and Lee's formulas.", "caveats": ["Our DFT code calculated the response to a field and the vibrations at Γ by perturbation theory in r²SCANh, for the relaxed crystal. The force constants come from a coarser k-mesh than usual, and are corrected by the change that r²SCAN shows between the two. The field's k-mesh was a little too coarse. So the response is corrected by two thirds of the change that r²SCAN shows from that mesh to a converged one, since HSE06's electronic permittivity changed by about that share in our tests.", "Those differ slightly, which adds to the error of any difference between the runs, and can by itself fail a check."]}, "values": {"electronic_permittivity": 4.15, "static_permittivity": 35.2, "refractive_index": 2.038, "birefringence": 0.059, "lowest_optical_vibration_at_Γ_in_cm⁻¹": 36, "highest_vibration_at_Γ_without_the_longitudinal_shift_in_cm⁻¹": 861, "highest_vibration_at_Γ_with_the_longitudinal_shift_in_cm⁻¹": 861}, "structure": {"cell": {"a": 5.787, "c": 19.107}, "sites": [["Li", "2a", 0, 0, 0.0241], ["Ba", "2a", 0, 0, 0.1862], ["Ba", "2b", "1/3", "2/3", 0.0443], ["Ba", "2b", "1/3", "2/3", 0.4418], ["Ba", "2b", "1/3", "2/3", 0.82], ["Ta", "2a", 0, 0, 0.3797], ["Ta", "2b", "1/3", "2/3", 0.25], ["Ta", "2b", "1/3", "2/3", 0.6234], ["O", "6c", 0.1693, 0.8307, 0.3104], ["O", "6c", 0.1737, 0.8263, 0.5715], ["O", "6c", 0.1589, 0.8411, 0.9315], ["O", "6c", 0.4987, 0.5013, 0.1927]], "relaxed_in": "r²SCANh", "starting_structure": "a measured one from the Crystallography Open Database"}, "notes_on_the_results": {"notes": ["Our DFT code calculated the response to a field and the vibrations at Γ by perturbation theory in r²SCANh, for the relaxed crystal. The force constants come from a coarser k-mesh than usual, and are corrected by the change that r²SCAN shows between the two. The field's k-mesh was a little too coarse. So the response is corrected by two thirds of the change that r²SCAN shows from that mesh to a converged one, since HSE06's electronic permittivity changed by about that share in our tests. Uncorrected, its mean is 4.14.", "Electronic permittivity ε∞, with the ions held: 4.23 in the plane of a and b and 3.99 along c, with a mean of 4.15. Well below the gap and above the vibrations, the mean gives a refractive index of 2.038, and the birefringence is 0.059, with the lower index for a field along c.", "Born charges in e, as means over directions, with their range over an element's sites: Li +1.27, Ba +2.68 to +3.02, Ta +6.14 to +7.13, O −2.87 to −2.43.", "Static permittivity, with the ions free and the cell held: 40.5 in the plane of a and b and 24.5 along c, with a mean of 35.2. Of the 31.0 that the ions add to the mean, 11.5 comes from the vibration at 187 cm⁻¹ (kinetic energy 74% O and 25% Ta), 5.26 from that at 133 cm⁻¹ (65% Ba, 18% O and 16% Ta) and 3.86 from that at 84 cm⁻¹ (82% Ba). The polar vibrations' mean frequency, weighted by what each adds and taken over inverse squares, is 138 cm⁻¹.", "Optical vibrations at Γ, without the longitudinal shift, run from 36 to 861 cm⁻¹, and number 117. The lowest one's kinetic energy is 50% Ta, 34% Ba and 16% O, and the highest one's 99% O. With the field that a long polar wave brings, the polar vibrations reach 858 cm⁻¹ at most, so the highest frequency is still the 861 of one that isn't polar."]}, "run_times": {"this_calculation": ["Our DFT code, r²SCANh DFPT Γ-point phonons with their ground state (40 atoms, 9 k-points): 54 min on 32 vCPUs (Intel Xeon).", "Our DFT code, r²SCAN DFPT Γ-point phonons with their ground state, 2 runs (40 atoms): 57 s (9 k-points) and 4.1 min (32 k-points) on 16 vCPUs.", "Our DFT code, r²SCANh single point (40 atoms, 9 k-points): 34 s on 16 vCPUs (AMD EPYC).", "Our DFT code, r²SCANh DFPT permittivity and Born charges with their ground state (40 atoms, 9 k-points): 6.4 min on 32 vCPUs (Intel Xeon).", "Our DFT code, r²SCAN DFPT permittivity and Born charges with their ground state (40 atoms, 9 k-points): 66 s on 16 vCPUs (AMD EPYC).", "Our DFT code, r²SCAN DFPT permittivity and Born charges with their ground state (40 atoms, 32 k-points, 32-point k-mesh for the density and further k-points of its own for the field's response): 33 s on 16 vCPUs (AMD EPYC).", "Together these used 34 vCPU-hours."]}}